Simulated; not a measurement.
{"property": "hyperfine couplings of a paramagnetic defect, as ESR and ENDOR would see them", "host": "wurtzite AlN", "formula": "AlN", "defect": "Be on a site of Al next to a vacancy of Al", "symbol": "Be_Al–v_Al", "charge": -1, "spin_S": "3/2", "method": "Every coupling is calculated by DFT, and not measured, in the plane-wave PAW program VASP 6.6.1 (a patched build), with the tensors as in Szász, Hornos, Marsman and Gali (Phys. Rev. B 88, 075202). Each is under its method's name: the screened hybrid HSE06; DD-PBE0, an unscreened hybrid with a share of 1/ε∞ = 0.236 of exact exchange (with ε∞ from r²SCAN in our DFT code); the meta-GGA r²SCAN; or the GGA PBEsol. With less exact exchange a trapped carrier tends to spread further. The cell has 160 sites, on r²SCAN's lattice from our DFT code, with the Γ point alone, a cutoff of 400 eV and the PAW files Al_GW, Be_sv and N. The starting structure and the spin came from an earlier search over sites, shapes and spins, in r²SCAN and HSE06 in our DFT code. HSE06 relaxed it at that spin, aiming at forces under 0.05 eV/Å. Each method was then made self-consistent at that one structure and spin, from HSE06's orbitals. To show the one k-point's error, which is probably smaller in the hybrids, PBEsol was also run on a 2×2×2 Monkhorst–Pack mesh. The contact term includes VASP's perturbative term for the core's polarisation at N, which VASP finds with a GGA's potential in every method. It leaves out the frozen core's polarisation at Al. No zero-field splitting is given, since this method can't give one for spins on heavier atoms or on separate anions. The calculation is scalar-relativistic, with no spin–orbit coupling, and so has no g shift and no orbital term. It has no vibrations either. Nuclear spins, moments and abundances are from EasySpin's table, after Stone (IAEA INDC(NDS)-0658 and 0650).", "lab_check": "For nuclei other than transition-metal guests' own, the method passed its check against 73 measured couplings of 45 centres: HSE06's median error in a coupling's size was 7%, with 65 within 30%. DD-PBE0's was 7%, r²SCAN's 10% and PBEsol's 19%. HSE06's median error in 16 measured quadrupole couplings' sizes was 8%, and 58 of 71 centres had the point group of their source's model. Signs weren't checked, and many of the measured values were read from abstracts or from others' tables. Another 8 measured centres have no finished calculation.", "known_error": "In tests in HSE06 on a few centres, the largest coupling of the atom with the most spin changed by up to 7% in a cell twice as large (5 centres, in SiC, AlN, Si₃N₄ and HfO₂), by up to 3% with a higher cutoff and finer grids (9 centres), and by under 1% when relaxed further (10). In the first two of those tests, weaker couplings changed by up to 11% and 6%. All of those were at the Γ point. For five more centres in smaller cells of InGaZnO₄, In₂O₃ and ZnO, three of them at a mean-value point, the higher cutoff and finer grids changed none by over 4%. In narrower gaps the spin reaches further, and the errors are larger: for Se⁺ in Si, in PBEsol, 512 sites on a mesh changed the nearest Si's coupling by about 20%, and a weaker one by over a factor of two. Each PAW file was tested on a few small radicals or free ions, against all-electron X2C in PySCF in the same functional, with the coupling's operator by our own code. Each isotope below has VASP's error in a for the worst test with s-like spin, and for the worst with pure p or d spin, whose a comes from polarisation alone, where there was such a test. Those errors are percentages of the all-electron HSE06 value, and a positive one lies on the side away from zero. With p or d spin, much of r²SCAN's and PBEsol's difference from HSE06 in a is this error in the core's treatment, so b and the atoms' spins compare the functionals more fairly. The field gradients weren't tested in that way. Quadrupole couplings of B, Zn, Ga, Ge and In may be somewhat off. Searching 61 defects again, with three times the random moves, found a lower state at 7 of their 183 stable charges (4%).", "definitions": "Couplings are for H = S·A·I, with the state's whole spin S, and include the sign of the isotope's magnetic moment. The isotropic part a is the contact term. The axial part b is half of the dipolar principal value of largest size, so an axial tensor has a + 2b along its axis and a − b across it. At g = 2, 28.0 MHz splits a line by 1 mT. Vzz is the electric field gradient's principal value of largest size, and η is |Vxx − Vyy|/|Vzz|. In the methods other than HSE06, b and Vzz are from the principal values whose axes lie nearest to HSE06's. An atom's spin is the net spin, in electrons, of all the space that is nearer to it than to any other atom, so a vacancy's is shared among its neighbours. The parts by angular momentum are those within its PAW sphere, which misses much of a diffuse orbital and can take in some of a neighbour's. Places are in Å from the defect's middle. They and the axes are in the Cartesian frame of the primitive cell below. A small v is a vacancy.", "notes": ["The search's lowest state has opposed spins, whose couplings one determinant can't give, so the state with those spins parallel is given by our choice.", "Another state, with Sz = 1/2, was relaxed too, and in HSE06 lies 0.02 eV above this one, which is too close to tell which is the ground state. That one has opposed spins, and so is a mixture of spin states, whose own energies usually lie further apart.", "The quadrupole coupling of Al may be somewhat too small, through its PAW file.", "The quadrupole coupling of Be may be somewhat too large, through its PAW file.", "In r²SCAN the a of Be is a little rough. "], "structure_in_HSE06": {"in_words": "One Be lies on a 4-fold site of Al, with 4 N at 1.76 to 1.83 Å. A 4-fold site of Al is empty, 3.14 Å from the Be.", "atoms_as_element_x_y_z_spin": ["Be 0.00 0.92 1.27 -0.01", "N 0.00 -0.80 0.92 0.79", "N -1.51 1.75 0.67 0.00", "N 1.51 1.75 0.67 0.00", "N 0.00 0.88 3.10 0.06", "N -1.69 -1.89 -1.91 0.55", "N 1.69 -1.90 -1.92 0.55", "N 0.00 1.08 -1.95 0.77"]}, "spin_on_all_atoms_by_element": {"HSE06": {"Al": 0.02, "Be": -0.01, "N": 2.99}, "DD-PBE0": {"Al": 0.02, "Be": -0.01, "N": 2.99}, "r²SCAN": {"Al": 0.01, "Be": -0.01, "N": 3.0}, "PBEsol": {"Al": 0.07, "Be": 0.0, "N": 2.93}, "PBEsol on the mesh": {"Al": 0.08, "Be": 0.0, "N": 2.92}}, "isotopes": {"⁹Be": {"I": "3/2", "γ/2π_MHz/T": -5.983, "Q_barn": 0.0529, "natural_abundance_percent": 100.0, "tests_on_radicals": {"with s-like spin": {"all_electron_a_in_HSE06_MHz": -180, "VASP's_error_percent": {"HSE06": 0, "r²SCAN": -8, "PBEsol": 1}}, "VASP's_error_in_b_in_HSE06_percent": -4}}, "¹⁴N": {"I": "1", "γ/2π_MHz/T": 3.078, "Q_barn": 0.02044, "natural_abundance_percent": 99.632, "tests_on_radicals": {"with s-like spin": {"all_electron_a_in_HSE06_MHz": 127, "VASP's_error_percent": {"HSE06": 2, "r²SCAN": 13, "PBEsol": 5}}, "with pure p spin": {"all_electron_a_in_HSE06_MHz": 26.2, "VASP's_error_percent": {"HSE06": 6, "r²SCAN": 67, "PBEsol": 22}}, "VASP's_error_in_b_in_HSE06_percent": 3}}, "²⁷Al": {"I": "5/2", "γ/2π_MHz/T": 11.103, "Q_barn": 0.1466, "natural_abundance_percent": 100.0, "tests_on_radicals": {"with s-like spin": {"all_electron_a_in_HSE06_MHz": 640, "VASP's_error_percent": {"HSE06": -1, "r²SCAN": -5, "PBEsol": 0}}, "with pure p spin": {"all_electron_a_in_HSE06_MHz": -118, "VASP's_error_percent": {"HSE06": 4, "r²SCAN": 11, "PBEsol": -4}}, "VASP's_error_in_b_in_HSE06_percent": 0}}}, "about_the_shells": "No symmetry was imposed on the runs. The approximate point group has those of the crystal's operations that keep the nearby atoms within 0.07 Å (0.2 Å in a flexible network, if its bonds match), and the main spins and their couplings within 15%, in HSE06 or on a mesh if one was run. Spins and tensors are averaged over it, since the supercell and its k-point often have less symmetry than the defect. Where they split like nuclei by more than that, the group found is too low. A shell is the nuclei of one element that lie about as far from the defect's middle and whose principal values match within about 5% of the largest, by symmetry or by chance. Its values are their mean, and its place, neighbours and axis are those of one of them. Only the defect's own atoms, those with the most spin and the most strongly coupled are given, and none that lies nearly as close to the defect's image in the next cell. The values are for one frozen structure, whose spin can be gathered on fewer atoms than ESR finds. A real centre that hops or tunnels between like distortions shows their average, and one on another of the host's sites may differ.", "approximate_point_group": "Cs", "shells": [{"nucleus": "⁹Be", "count": 1, "role": "the defect's own", "place_Å": "0.00 0.92 1.27", "from_the_nearest_atom_with_the_most_spin_Å": 1.76, "neighbours": "4 N at 1.76 to 1.83 Å", "spin_on_each_atom": {"HSE06": -0.006, "DD-PBE0": -0.005, "r²SCAN": -0.007, "PBEsol": -0.002, "PBEsol on the mesh": -0.002}, "spin_in_its_sphere_in_HSE06": {"s": -0.003, "p": -0.007}, "isotropic_a_MHz": {"HSE06": 1.4, "DD-PBE0": 1.38, "r²SCAN": 1.59, "PBEsol": 1.09, "PBEsol on the mesh": 1.09}, "axial_b_MHz": {"HSE06": -0.34, "DD-PBE0": -0.34, "r²SCAN": -0.33, "PBEsol": -0.3, "PBEsol on the mesh": -0.3}, "principal_values_in_HSE06_MHz": [1.97, 1.52, 0.71], "axis_of_b_in_HSE06": "0.00 0.97 0.25", "quadrupole_coupling_eQVzz/h_MHz": {"HSE06": -0.15, "DD-PBE0": -0.15, "r²SCAN": -0.17, "PBEsol": -0.2, "PBEsol on the mesh": -0.21}}, {"nucleus": "¹⁴N", "count": 1, "place_Å": "0.00 1.08 -1.95", "from_the_nearest_atom_with_the_most_spin_Å": 3.44, "neighbours": "3 Al at 1.87 Å", "spin_on_each_atom": {"HSE06": 0.772, "DD-PBE0": 0.77, "r²SCAN": 0.748, "PBEsol": 0.672, "PBEsol on the mesh": 0.67}, "spin_in_its_sphere_in_HSE06": {"s": 0.02, "p": 0.487}, "isotropic_a_MHz": {"HSE06": 9.97, "DD-PBE0": 9.75, "r²SCAN": 16.6, "PBEsol": 7.27, "PBEsol on the mesh": 7.28}, "core's_part_of_a_in_HSE06_MHz": -11.6, "axial_b_MHz": {"HSE06": 11.7, "DD-PBE0": 11.7, "r²SCAN": 11.5, "PBEsol": 9.97, "PBEsol on the mesh": 9.92}, "principal_values_in_HSE06_MHz": [33.3, -1.76, -1.66], "axis_of_b_in_HSE06": "0.00 0.94 -0.33", "quadrupole_coupling_eQVzz/h_MHz": {"HSE06": 5.2, "DD-PBE0": 5.2, "r²SCAN": 5.03, "PBEsol": 4.39, "PBEsol on the mesh": 4.35}, "η_in_HSE06": 0.03}, {"nucleus": "¹⁴N", "count": 1, "role": "the one with the most spin in HSE06", "place_Å": "0.00 -0.80 0.92", "neighbours": "1 Be at 1.76 Å and 2 Al at 1.87 Å", "spin_on_each_atom": {"HSE06": 0.789, "DD-PBE0": 0.787, "r²SCAN": 0.774, "PBEsol": 0.705, "PBEsol on the mesh": 0.706}, "spin_in_its_sphere_in_HSE06": {"s": 0.019, "p": 0.502}, "isotropic_a_MHz": {"HSE06": 8.39, "DD-PBE0": 8.17, "r²SCAN": 15.8, "PBEsol": 6.22, "PBEsol on the mesh": 6.27}, "core's_part_of_a_in_HSE06_MHz": -12.1, "axial_b_MHz": {"HSE06": 12.0, "DD-PBE0": 11.9, "r²SCAN": 11.8, "PBEsol": 10.4, "PBEsol on the mesh": 10.4}, "principal_values_in_HSE06_MHz": [32.3, -3.58, -3.55], "axis_of_b_in_HSE06": "0.00 0.01 1.00", "quadrupole_coupling_eQVzz/h_MHz": {"HSE06": 5.28, "DD-PBE0": 5.28, "r²SCAN": 5.16, "PBEsol": 4.59, "PBEsol on the mesh": 4.58}, "η_in_HSE06": 0.03}, {"nucleus": "¹⁴N", "count": 2, "place_Å": "-1.69 -1.89 -1.91", "from_the_nearest_atom_with_the_most_spin_Å": 3.47, "neighbours": "3 Al at 1.85 to 1.86 Å", "spin_on_each_atom": {"HSE06": 0.547, "DD-PBE0": 0.546, "r²SCAN": 0.541, "PBEsol": 0.52, "PBEsol on the mesh": 0.523}, "spin_in_its_sphere_in_HSE06": {"s": 0.018, "p": 0.358}, "isotropic_a_MHz": {"HSE06": 10.3, "DD-PBE0": 10.1, "r²SCAN": 14.4, "PBEsol": 7.45, "PBEsol on the mesh": 7.72}, "core's_part_of_a_in_HSE06_MHz": -8.55, "axial_b_MHz": {"HSE06": 8.47, "DD-PBE0": 8.46, "r²SCAN": 8.42, "PBEsol": 7.67, "PBEsol on the mesh": 7.73}, "principal_values_in_HSE06_MHz": [27.3, 1.88, 1.8], "axis_of_b_in_HSE06": "0.84 0.44 0.31", "quadrupole_coupling_eQVzz/h_MHz": {"HSE06": 3.53, "DD-PBE0": 3.53, "r²SCAN": 3.48, "PBEsol": 3.22, "PBEsol on the mesh": 3.27}, "η_in_HSE06": 0.04}, {"nucleus": "²⁷Al", "count": 2, "place_Å": "-1.56 -1.79 1.22", "from_the_nearest_atom_with_the_most_spin_Å": 1.87, "neighbours": "4 N at 1.87 to 1.91 Å", "spin_on_each_atom": {"HSE06": 0.001, "DD-PBE0": 0.001, "r²SCAN": -0.001, "PBEsol": 0.004, "PBEsol on the mesh": 0.003}, "spin_in_its_sphere_in_HSE06": {"s": -0.003, "p": -0.005, "d": 0.004}, "isotropic_a_MHz": {"HSE06": -10.3, "DD-PBE0": -10.2, "r²SCAN": -10.6, "PBEsol": -8.63, "PBEsol on the mesh": -8.66}, "axial_b_MHz": {"HSE06": 0.31, "DD-PBE0": 0.31, "r²SCAN": 0.25, "PBEsol": 0.32, "PBEsol on the mesh": 0.32}, "principal_values_in_HSE06_MHz": [-10.8, -10.4, -9.71], "axis_of_b_in_HSE06": "0.80 0.53 0.27", "quadrupole_coupling_eQVzz/h_MHz": {"HSE06": 4.67, "DD-PBE0": 4.67, "r²SCAN": 4.59, "PBEsol": 4.66, "PBEsol on the mesh": 4.64}, "η_in_HSE06": 0.91}, {"nucleus": "²⁷Al", "count": 2, "place_Å": "-1.56 1.76 -1.19", "from_the_nearest_atom_with_the_most_spin_Å": 3.67, "neighbours": "4 N at 1.87 to 1.91 Å", "spin_on_each_atom": {"HSE06": 0.0, "DD-PBE0": 0.001, "r²SCAN": -0.001, "PBEsol": 0.003, "PBEsol on the mesh": 0.003}, "spin_in_its_sphere_in_HSE06": {"s": -0.003, "p": -0.005, "d": 0.004}, "isotropic_a_MHz": {"HSE06": -8.79, "DD-PBE0": -8.73, "r²SCAN": -8.98, "PBEsol": -7.49, "PBEsol on the mesh": -7.23}, "axial_b_MHz": {"HSE06": 0.35, "DD-PBE0": 0.35, "r²SCAN": 0.28, "PBEsol": 0.32, "PBEsol on the mesh": 0.32}, "principal_values_in_HSE06_MHz": [-9.23, -9.05, -8.1], "axis_of_b_in_HSE06": "0.88 -0.16 -0.44", "quadrupole_coupling_eQVzz/h_MHz": {"HSE06": 4.45, "DD-PBE0": 4.45, "r²SCAN": 4.32, "PBEsol": 4.48, "PBEsol on the mesh": 4.42}, "η_in_HSE06": 0.84}, {"nucleus": "²⁷Al", "count": 1, "place_Å": "0.00 0.87 -3.81", "from_the_nearest_atom_with_the_most_spin_Å": 5.02, "neighbours": "4 N at 1.87 to 1.89 Å", "spin_on_each_atom": {"HSE06": 0.004, "DD-PBE0": 0.004, "r²SCAN": 0.002, "PBEsol": 0.005, "PBEsol on the mesh": 0.005}, "spin_in_its_sphere_in_HSE06": {"s": -0.003, "p": -0.004, "d": 0.005}, "isotropic_a_MHz": {"HSE06": -8.18, "DD-PBE0": -8.12, "r²SCAN": -8.42, "PBEsol": -6.86, "PBEsol on the mesh": -6.93}, "axial_b_MHz": {"HSE06": 0.43, "DD-PBE0": 0.43, "r²SCAN": 0.38, "PBEsol": 0.4, "PBEsol on the mesh": 0.4}, "principal_values_in_HSE06_MHz": [-8.71, -8.52, -7.32], "axis_of_b_in_HSE06": "0.00 0.48 0.88", "quadrupole_coupling_eQVzz/h_MHz": {"HSE06": -2.9, "DD-PBE0": -2.91, "r²SCAN": -2.81, "PBEsol": -2.91, "PBEsol on the mesh": -2.95}, "η_in_HSE06": 0.91}, {"nucleus": "²⁷Al", "count": 2, "place_Å": "3.11 -0.90 -1.25", "from_the_nearest_atom_with_the_most_spin_Å": 3.79, "neighbours": "4 N at 1.85 to 1.90 Å", "spin_on_each_atom": {"HSE06": -0.001, "DD-PBE0": 0.0, "r²SCAN": -0.001, "PBEsol": 0.003, "PBEsol on the mesh": 0.004}, "spin_in_its_sphere_in_HSE06": {"s": -0.002, "p": -0.003, "d": 0.004}, "isotropic_a_MHz": {"HSE06": -7.34, "DD-PBE0": -7.28, "r²SCAN": -7.21, "PBEsol": -6.27, "PBEsol on the mesh": -5.04}, "axial_b_MHz": {"HSE06": 0.45, "DD-PBE0": 0.45, "r²SCAN": 0.39, "PBEsol": 0.42, "PBEsol on the mesh": 0.37}, "principal_values_in_HSE06_MHz": [-7.82, -7.77, -6.45], "axis_of_b_in_HSE06": "0.75 0.55 0.37", "quadrupole_coupling_eQVzz/h_MHz": {"HSE06": -3.46, "DD-PBE0": -3.47, "r²SCAN": -3.48, "PBEsol": -3.64, "PBEsol on the mesh": -3.62}, "η_in_HSE06": 0.62}], "agreement_between_methods": {"about": "Each is against HSE06. The overlap is 1 − Σ|s − s′|/Σ(|s| + |s′|) over all atoms, and is 1 where their spins are the same. The counts and the mean are over the shells above that have a principal value of 5 MHz or more in HSE06, and the mean is of the changes' sizes, in the principal value whose axis lies nearest to that of HSE06's largest. DD-PBE0 has nearly HSE06's share of exact exchange in this host, so their agreement is little test.", "DD-PBE0": {"overlap_of_the_atoms'_spins": 1.0, "shells_with_the_same_sign_of_a": "7 of 7", "same_strongest_shell": true, "mean_change_in_the_largest_principal_value_percent": 1}, "r²SCAN": {"overlap_of_the_atoms'_spins": 0.98, "shells_with_the_same_sign_of_a": "7 of 7", "same_strongest_shell": true, "mean_change_in_the_largest_principal_value_percent": 9}, "PBEsol": {"overlap_of_the_atoms'_spins": 0.92, "shells_with_the_same_sign_of_a": "7 of 7", "same_strongest_shell": true, "mean_change_in_the_largest_principal_value_percent": 15}}, "host_crystal": {"space_group": "P6_3mc", "primitive_cell_Å": ["3.1071 0.0000 0.0000", "-1.5536 2.6908 0.0000", "0.0000 0.0000 4.9789"], "supercell_matrix": [[-4, 0, 0], [1, -2, 2], [2, 5, 0]], "nearest_image_Å": 12.4}, "run_times": ["a rough start in PBEsol or PBEsol+U, an HSE06 relaxation, and the couplings in HSE06 and then in the three other methods, and in PBEsol on a mesh, in VASP (159 atoms): 3,538 s on 16 vCPUs (Intel Xeon).", "a rough start in PBEsol or PBEsol+U and an HSE06 relaxation of the other state, in VASP (159 atoms): 2,201 s on 16 vCPUs (Intel Xeon)."]}